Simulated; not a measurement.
{"formula": "CaLaPd5Si2", "space_group": "P4/mmm", "property": "electric field gradients and quadrupole couplings", "method": {"name": "r²SCAN", "program": "our DFT code", "known_error": "In our tests on 74 crystals, 83 quadrupole couplings of various elements lay typically 10% from the measured ones, and within 25% four times in five, though small ones can be far off."}, "notes": ["The gradients are for atoms at rest. Vzz is the tensor's principal value of largest size. A coupling is the size of eQVzz/h, for the isotope's tabulated quadrupole moment Q (Stone, IAEA, INDC(NDS)-0833, 2021). A site's number counts its element's sites in the structure's order."], "caution": "Some of these results are doubtful; see the notes after them.", "structure": {"cell": {"a": 4.235, "c": 9.014}, "sites": [["Ca", "1a", 0, 0, 0], ["La", "1b", 0, 0, 0.5], ["Pd", "1d", 0.5, 0.5, 0.5], ["Pd", "4i", 0, 0.5, 0.2624], ["Si", "2h", 0.5, 0.5, 0.1339]], "relaxed_in": "r²SCAN", "starting_structure": "a calculated one from the Alexandria database"}, "values": {"sites": {"Ca": {"Vzz_1e21_V_per_m2": -1.62, "asymmetry": 0.0, "isotope": "43Ca", "quadrupole_coupling_size_MHz": 1.6, "highest_NQR_line_MHz": 0.343}, "La": {"Vzz_1e21_V_per_m2": -1.0, "asymmetry": 0.0, "Vzz_axis": "along c", "isotope": "139La", "quadrupole_coupling_size_MHz": 5.01, "highest_NQR_line_MHz": 1.07}, "Pd1": {"Vzz_1e21_V_per_m2": -9.46, "asymmetry": 0.0, "isotope": "105Pd", "quadrupole_coupling_size_MHz": 151, "highest_NQR_line_MHz": 45.3}, "Pd2": {"Vzz_1e21_V_per_m2": -3.87, "asymmetry": 0.89, "isotope": "105Pd", "quadrupole_coupling_size_MHz": 61.8, "highest_NQR_line_MHz": 16.6}, "Si": {"Vzz_1e21_V_per_m2": 1.14, "asymmetry": 0.0}}}, "ground_state": {"method": "r²SCAN", "program": "our DFT code", "energy_above_hull_meV_per_atom": 36, "magnetic_order": "none"}, "notes_on_the_results": {"notes": ["The gradient at Pd1 and Pd2 is what is left of large parts that cancel. In our repeats of gradients over 0.3 × 10²¹ V/m² that passed our other checks, our DFT code's and VASP's sizes differed by over a quarter at 3 of 36 sites of Pd and 12 of 55 of Pt.", "At Ca, Pd1, Pd2 and Si, a coarser mesh of k-points may change the gradient by up to a quarter, or by 0.04 × 10²¹ V/m² where it is small.", "Where the asymmetry is near 1, Vzz's sign and axis say little."]}, "run_times": {"this_property": ["Our DFT code, r²SCAN single point with electric field gradients (9 atoms, 2,352 k-points): 16 s on 16 vCPUs (AMD EPYC).", "Our DFT code, r²SCAN single point with electric field gradients (9 atoms, 1,152 k-points): 21 s on 4 vCPUs (AMD EPYC).", "Together these used 5.7 vCPU-minutes."]}}